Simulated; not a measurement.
{"formula": "Ca4MgAu", "space_group": "F-43m", "property": "relaxed structure and formation energy", "method": {"name": "r²SCAN", "program": "dft", "known_error": "On alloys and other crystals with few anions or none in our tests, it missed measured formation enthalpies by 0.05 eV per atom and volumes by 1.5% on average. Its competing phases and elements may have used one too. Put on one zero, their energies agreed within 0.13 meV per atom in nine of ten, but about one magnetic run in fifty ended in another state."}, "notes": ["A learned potential took the relaxation's first steps, and DFT finished it. No distortion of lower symmetry was looked for, except any that an order of spins or orbitals brings, so the crystal may be unstable against one.", "The values with spin–orbit coupling rest on a further run, with no atom moved. All the others leave it out.", "The hull is built from a list of measured and predicted phases of these elements, in the same method. Most of those were relaxed by a learned potential and then loosely by DFT, which in a few left the potential's cell as it was.", "In our tests the cohesive energies of 22 transition metals missed by 0.4 eV per atom on average, and a compound carries its elements' errors in proportion.", "The states at the Fermi level are averaged over about 0.1 eV.", "A label such as Ca1 counts that element's sites, in the structure's order.", "The formation energy is relative to fcc Ca, hcp Mg and fcc Au.", "Our list of phases has no other structure of this formula, so none was compared."], "values": {"formation_energy_eV_per_atom": -0.368, "energy_above_hull_meV_per_atom": 0, "cohesive_energy_eV_per_atom": 2.61, "band_gap_eV": 0.0, "states_at_fermi_level_per_eV_per_atom": 0.92, "unenhanced_sommerfeld_coefficient_mJ_per_K2_per_mol_of_atoms": 2.16, "density_g_per_cm3": 3.24, "volume_Å3_per_atom": 32.64, "magnetic_order": "none", "formation_energy_with_spin_orbit_eV_per_atom": -0.377, "band_gap_with_spin_orbit_eV": 0.0, "states_at_fermi_level_with_spin_orbit_per_eV_per_atom": 0.93, "dimensions_of_bonding": 3, "is_polar": false, "nearest_neighbours_Å": {"Ca–Au": 3.01, "Mg–Mg": 3.2, "Ca–Mg": 3.58}, "neighbours": {"Ca1": "3 Au at 3.04 Å, 6 Ca (3 at 3.70 and 3 at 3.87 Å) and 3 Mg at 3.72 Å", "Ca2": "2 Mg at 3.58 Å, 10 Ca (2 at 3.70, 4 at 3.85 and 4 at 3.94 Å) and 2 Au at 3.70 Å", "Ca3": "2 Au at 3.01 Å (149° apart), 2 Mg at 3.70 Å and 6 Ca (4 at 3.85 and 2 at 3.87 Å)", "Mg": "3 Mg at 3.20 Å and 9 Ca (3 at 3.58, 3 at 3.70 and 3 at 3.72 Å) [icosahedron]", "Au": "9 Ca (3 at 3.01, 3 at 3.04 and 3 at 3.70 Å)"}, "lowest_mixture_of_other_formulas": [{"formula": "Ca5Au2", "space_group": "C2/c", "share_of_atoms": 0.583, "formation_energy_eV_per_atom": -0.573, "structure_is_from": "the Materials Project"}, {"formula": "CaMg2", "space_group": "P6_3/mmc", "share_of_atoms": 0.25, "formation_energy_eV_per_atom": -0.131, "structure_is_from": "the Materials Project"}, {"formula": "Ca", "share_of_atoms": 0.167}], "energy_above_that_mixture_meV_per_atom": -1}, "structure": {"cell": {"a": 14.633}, "sites": [["Ca", "16e", 0.0969, 0.0969, 0.0969], ["Ca", "24f", 0.3094, 0, 0], ["Ca", "24g", 0.5556, 0.25, 0.25], ["Mg", "16e", 0.3273, 0.3273, 0.3273], ["Au", "16e", 0.8902, 0.8902, 0.8902]], "relaxed_in": "r²SCAN", "before_relaxation": {"source": "a calculated one from the Materials Cloud three-dimensional crystals database, as copied in the data set Massive Atomic Diversity", "space_group": "F-43m", "cell": {"a": 14.435}, "sites": [["Ca", "16e", 0.0971, 0.0971, 0.0971], ["Ca", "24f", 0.3083, 0, 0], ["Ca", "24g", 0.5554, 0.25, 0.25], ["Mg", "16e", 0.328, 0.328, 0.328], ["Au", "16e", 0.8902, 0.8902, 0.8902]]}}, "notes_on_the_results": {"notes": ["The relaxed crystal is itself among the listed phases, one from Alexandria.", "No lower state came from starting with parallel or opposed spins. The first, coarse run had moments, which died in the relaxation."]}, "run_times": {"relaxation_and_ground_state": ["The learned potential PET-MAD, first guess at the structure, which DFT may not use (24 atoms): 9 s on 4 vCPUs (Intel Xeon).", "r²SCAN single point, 2 runs (24 atoms): 29 s (4×4×4 k-mesh, light settings) and 76 s (16 k-points, spin-polarised) on 4 vCPUs (AMD EPYC).", "r²SCAN single point, 9 runs: from 21 s (24 atoms, 5×5×5 k-mesh) to 2.2 min (24 atoms, 4×4×4 k-mesh, spin-polarised, light settings) on 16 vCPUs, summing to 13 min.", "r²SCAN relaxation, 2 runs (24 atoms, 4×4×4 k-mesh, spin-polarised, 4 steps): 1.9 to 2.0 min each on 16 vCPUs (AMD EPYC).", "r²SCAN single point with band energies (24 atoms, 4×4×4 k-mesh, bands at 32 k-points): 34 s on 16 vCPUs (AMD EPYC).", "r²SCAN single point with density of states (24 atoms, 3×3×3 k-mesh, 6×6×6 k-mesh for the density of states): 15 s on 16 vCPUs (AMD EPYC).", "r²SCAN+SOC single point with density of states (24 atoms, 3×3×3 k-mesh, 6×6×6 k-mesh for the density of states): 48 s on 16 vCPUs (AMD EPYC).", "Together these used 5.0 vCPU-hours."]}}